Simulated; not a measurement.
{"formula": "Li2SrPbBr6", "space_group": "R3", "property": "orbital make-up of the electronic states", "method": {"name": "r²SCAN+rVV10, with Löwdin's projections of the states", "program": "our DFT code", "known_error": "In our tests on 61 crystals, our DFT code and VASP agreed within 0.05 eV on a centre and 1 point on a share nine times in ten, but another choice of orbitals often changes a share by 10 to 60% of itself, and typically moves a centre by 0.1 eV, or by 0.3 for an early metal's d and 0.7 for a metal's p."}, "notes": ["Our DFT code projects the states on free atoms' orbitals, made orthogonal by Löwdin's method, and our own script averages over energy, so counts and shares are approximate.", "A shell's centre is the mean energy of the middle 80% of its filled states, over all its element's atoms, and its marks are the means around their 10% and 90% points. Its count includes its share of the bonds, so a formally empty shell has one too.", "Energies are from the valence-band top, and states are counted down to −17 eV. A shell may have gaps between its marks, so its centre is a mean and needn't be a level. Weight in a distant band can pull a mark far out, and the centre too.", "The shares of the highest filled and the lowest empty state are means over any states that are degenerate with them. Those within 0.3 eV can differ, since a flatter band nearby can outweigh that state.", "The rest of the states lies in shells that aren't named, such as most elements' outer s, or in no orbital, as between the atoms. Most metals' empty p shells aren't projected on, so their neighbours' counts and shares take in part of that weight.", "The empty d shell of Sr is projected on for the shares, and not for the counts.", "The d shell of Sr is wide enough to take in part of the neighbours' states, so its weight in the filled states can be too high.", "These states are calculated without spin–orbit coupling, which would split Br 4p and Pb 6p.", "The remaining notes are on the crystal's structure and ground state.", "Without spin–orbit coupling, the gap in r²SCAN+rVV10 of a halide of Tl or Pb is typically about 10% too narrow.", "With spin–orbit coupling a gap in r²SCAN+rVV10 is usually too narrow, so it needn't be nearer the real one than the gap without."], "structure": {"cell": {"a": 7.269, "c": 18.911}, "sites": [["Li", "3a", 0, 0, 0], ["Li", "3a", 0, 0, 0.4958], ["Sr", "3a", 0, 0, 0.2034], ["Pb", "3a", 0, 0, 0.7004], ["Br", "9b", 0.0057, 0.3952, 0.2575], ["Br", "9b", 0.0046, 0.6103, 0.7566]], "relaxed_in": "r²SCAN+rVV10", "starting_structure": "a calculated one from the Alexandria database"}, "values": {"filled_shells": {"Pb 6s": {"electrons_per_atom": 2.0, "centre_eV": -6.34, "lower_mark_eV": -7.3, "upper_mark_eV": -0.6}, "Pb 6p": {"electrons_per_atom": 1.3, "centre_eV": null, "lower_mark_eV": null, "upper_mark_eV": -1.5}, "Br 4p": {"electrons_per_atom": 5.6, "centre_eV": -1.56, "lower_mark_eV": -2.8, "upper_mark_eV": -0.6}}, "shares_within_0.3_eV_of_the_valence_band_top_percent": {"Br 4p": 86, "Pb 6s": 12, "Sr 4d": 1, "the rest": 1}, "shares_within_0.3_eV_of_the_conduction_band_bottom_percent": {"Pb 6p": 70, "Br 4p": 14, "Sr 4d": 4, "the rest": 12}, "shares_of_the_highest_filled_state_percent": {"Br 4p": 89, "Pb 6s": 10, "the rest": 1}, "shares_of_the_lowest_empty_state_percent": {"Pb 6p": 71, "Br 4p": 13, "Sr 4d": 1, "the rest": 15}}, "ground_state": {"method": "r²SCAN+rVV10", "program": "our DFT code", "energy_above_hull_meV_per_atom": 39, "magnetic_order": "none"}, "notes_on_the_results": {"notes": ["Part of Pb 6p lies far down, among the s bands, which pull its lower mark down to −13.7 eV, and can pull its centre too, which comes out at −3.57 eV, so neither is given as a value."]}, "run_times": {"this_property": ["Our DFT code, r²SCAN+rVV10 single point with density of states, 2 runs (10 atoms, 5×5×5 k-mesh, 10×10×10 k-mesh for the density of states): 46 to 49 s each on 16 vCPUs (Intel Xeon).", "Of these, the runs added for the analysis of the shells (methods run: r²SCAN+rVV10) used 13 vCPU-minutes.", "Of these, the runs added for the analysis of the band edges (methods run: r²SCAN+rVV10) used 12 vCPU-minutes.", "A calculation may also rest on runs that weren't added for it."]}}